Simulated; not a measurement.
{"formula": "Sr2Ag4In3Sn", "space_group": "P-4m2", "property": "plasma frequency and Fermi velocity", "method": {"name": "r²SCAN", "program": "The DFT code and BoltzTraP2 26.3.1", "known_error": "In our tests on 28 metals, its plasma frequencies missed the measured ones by 13% in the median and were mostly too high, most of all in the magnets Fe and FeSn, at 1.7 and 2.6 times the measured."}, "notes": ["BoltzTraP2 interpolated the bands from 1350 irreducible k-points. The sums over the Fermi surface are at 300 K, without spin–orbit coupling. The plasma frequency is Drude's, unscreened. All electrons are taken to have one mean free path λ, which isn't calculated. Correlations that make electrons heavier are left out."], "structure": {"cell": {"a": 4.715, "c": 11.492}, "sites": [["Sr", "2g", 0, 0.5, 0.2452], ["Ag", "1a", 0, 0, 0], ["Ag", "1b", 0.5, 0.5, 0], ["Ag", "2g", 0, 0.5, 0.6384], ["In", "1c", 0.5, 0.5, 0.5], ["In", "2g", 0, 0.5, 0.8755], ["Sn", "1d", 0, 0, 0.5]], "relaxed_in": "r²SCAN", "starting_structure": "a calculated one from the Alexandria database"}, "values": {"plasma_frequency_eV": 4.84, "rms_fermi_velocity_1e5_m_per_s": 6.98, "resistivity_times_mean_free_path_1e-16_ohm_m2": 15.6, "lowest_plasma_frequency_eV": 2.37, "highest_plasma_frequency_eV": 5.68, "resistivity_times_mean_free_path_along_best_axis_1e-16_ohm_m2": 11.4, "resistivity_times_mean_free_path_along_worst_axis_1e-16_ohm_m2": 57.9}, "ground_state": {"method": "r²SCAN", "program": "dft", "energy_above_hull_meV_per_atom": 53, "magnetic_order": "none"}, "notes_on_the_results": {"notes": ["The plasma frequency is 5.68 eV in the ab plane and 2.37 along c, with a root mean square of 4.84. On their own k-mesh, these sums have 0.47 states per eV and atom at the Fermi level.", "The resistivity times λ is 11.4 × 10⁻¹⁶ Ω m² in the ab plane and 57.9 along c, with a harmonic mean of 15.6."]}, "run_times": {"this_property": ["r²SCAN single point with band energies (10 atoms, 196 k-points, bands at 40 k-points): 30 s on 4 vCPUs (AMD EPYC).", "r²SCAN single point with band energies, 9 runs (10 atoms, 196 k-points): from 15 s (bands at 92 k-points) to 47 s (bands at 320 k-points) on 16 vCPUs (AMD EPYC), summing to 4.9 min.", "BoltzTraP2, band interpolation and Boltzmann transport, 5 runs (10 atoms, 7 bands): from 6 s (40 irreducible k-points) to 18 s (1,350 irreducible k-points) on 4 vCPUs (AMD EPYC), summing to 50 s.", "Together these used 83 vCPU-minutes."]}}